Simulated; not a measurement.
{"formula": "LaPdBi2", "space_group": "I4/mmm", "property": "electric field gradients and quadrupole couplings", "method": {"name": "r²SCAN+rVV10", "program": "our DFT code", "known_error": "In our tests on 74 crystals, 83 quadrupole couplings of various elements lay typically 10% from the measured ones, and within 25% four times in five, though small ones can be far off."}, "notes": ["The gradients are for atoms at rest. Vzz is the tensor's principal value of largest size. A coupling is the size of eQVzz/h, for the isotope's tabulated quadrupole moment Q (Stone, IAEA, INDC(NDS)-0833, 2021, and for Bi arXiv:2503.19488). A site's number counts its element's sites in the structure's order. The gradients are calculated with harder PAW data than usual, which can change the gradients at elements other than Bi by about a tenth.", "Spin–orbit coupling is left out, which can move the gradients at and beside Bi. In our tests it moved some heavy elements' by next to nothing, and Bi's in Bi₂Se₃ by over half.", "The gradient at Pd is what is left of large parts that cancel. In our repeats of gradients over 0.3 × 10²¹ V/m² that passed our other checks, our DFT code's and VASP's sizes differed by over a quarter at 3 of 36 sites of Pd and 12 of 55 of Pt."], "caution": "Some of these results are doubtful; see the notes after them.", "values": {"sites": {"La": {"Vzz_1e21_V_per_m2": -1.83, "asymmetry": 0.0, "isotope": "139La", "quadrupole_coupling_size_MHz": 9.14, "highest_NQR_line_MHz": 1.96}, "Pd": {"Vzz_1e21_V_per_m2": 3.08, "asymmetry": 0.0, "isotope": "105Pd", "quadrupole_coupling_size_MHz": 49.2, "highest_NQR_line_MHz": 14.8}, "Bi1": {"Vzz_1e21_V_per_m2": -78.6, "asymmetry": 0.59, "Vzz_axis": "along c", "isotope": "209Bi", "quadrupole_coupling_size_MHz": 802, "highest_NQR_line_MHz": 130}, "Bi2": {"Vzz_1e21_V_per_m2": 29.1, "asymmetry": 0.0, "Vzz_axis": "along c", "isotope": "209Bi", "quadrupole_coupling_size_MHz": 297, "highest_NQR_line_MHz": 49.6}}}, "structure": {"cell": {"a": 4.693, "c": 19.616}, "sites": [["La", "4e", 0, 0, 0.1296], ["Pd", "4d", 0, 0.5, 0.25], ["Bi", "4c", 0, 0.5, 0], ["Bi", "4e", 0, 0, 0.3268]], "relaxed_in": "r²SCAN+rVV10", "starting_structure": "a calculated one from the Alexandria database"}, "ground_state": {"method": "r²SCAN+rVV10", "program": "our DFT code", "energy_above_hull_meV_per_atom": 12, "magnetic_order": "none"}, "notes_on_the_results": {"notes": ["By Löwdin's projections, Bi1's p orbital along the axis of Vzz holds 1.33 electrons, and the two across it 1.00 each on average; Bi2's p orbital along the axis of Vzz holds 1.09 electrons, and the two across it 1.19 each on average. These counts move charge from anions to cations, so they compare only between sites with like neighbours, and to about 0.03 electron. In our tests such counts followed large changes of a gradient, but not always those of about 10%.", "At La and Pd, a coarser mesh of k-points may change the gradient by up to a quarter, or by 0.04 × 10²¹ V/m² where it is small.", "The remaining notes are on the crystal's structure and ground state.", "Another structure of this formula, one built by analogy in space group P4/nmm, lies 7 meV per atom below the crystal."]}, "run_times": {"this_property": ["Our DFT code, r²SCAN+rVV10 single point with electric field gradients, 2 runs (8 atoms, 800 eV cutoff): 57 s (1,125 k-points) and 77 s (1,944 k-points) on 16 vCPUs (Intel Xeon).", "Our DFT code, r²SCAN+rVV10 single point (8 atoms, 512 k-points): 40 s on 4 vCPUs (Intel Xeon).", "Together these used 38 vCPU-minutes."]}}